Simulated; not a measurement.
{"formula": "Nb2NiRuSn2", "space_group": "I-42d", "property": "point defect", "of": {"defect": "Ge on Sn's site"}, "method": {"name": "HSE06 supercell at one k-point, with the atoms held where r²SCAN left them after a search in PBEsol, and corrected for its size", "program": "VASP 6.6.1, with our DFT code for the band gap and the permittivities, and pydefect 0.10.1 for the correction"}, "notes": ["Charges from +2 to −2 were calculated, in a supercell of 60 atoms whose images lie 11.4 Å apart. There, at one mean-value k-point, away from Γ, VASP relaxed 15 defect structures with PBEsol, and then, with r²SCAN, the best at each charge that the defect held. A relaxation stops, often at its first step in the second functional, once it is predicted to gain under 4 meV more in the first or 8 meV in the second, and that gain is counted. One that runs out of steps may have up to 50 meV left. The size correction (after Kumagai and Oba) uses a static permittivity of 35 to 36 by axis.", "VASP then ran HSE06 on one of the defect's structures and on the perfect cell, with the atoms held. Those are the states that were stable in r²SCAN or might become so, and the hybrid hasn't tested any other charge. The valence-band top is the perfect cell's highest level, moved by r²SCAN's step from its k-point to the true top, and the gap of 0.6 eV is HSE06's by our DFT code. These values leave out spin–orbit coupling, which hardly changes the ground state's gap.", "An electron that might trap itself beside it wasn't sought. Only the nearest neighbours are listed, so longer bonds may be left out.", "The remaining notes are on the crystal's structure and ground state.", "In an intermetallic compound, boride, carbide or silicide of a transition metal, the gap in r²SCAN can be too wide as well as too narrow."], "values": {"host_band_gap_eV": 0.57, "stable_charges": [0], "transition_levels": []}, "structure": {"cell": {"a": 6.085, "c": 12.134}, "sites": [["Nb", "8d", 0.2532, 0.25, 0.125], ["Ni", "4a", 0, 0, 0], ["Ru", "4b", 0, 0, 0.5], ["Sn", "8d", 0.7626, 0.25, 0.125]], "relaxed_in": "r²SCAN", "starting_structure": "a calculated one from the Open Quantum Materials Database"}, "ground_state": {"method": "r²SCAN", "program": "our DFT code", "energy_above_hull_meV_per_atom": 0, "magnetic_order": "none"}, "notes_on_the_results": {"notes": ["The defect is neutral at every Fermi level, with no level found in the gap. No positive state was found to be stable in the gap. No negative state was found to be stable in the gap.", "Counting from the valence-band top, the study from r²SCAN's energies, in the same gap, has no level in the gap.", "At a charge of 0, it has 2 Ni at 2.53 Å, 2 Ru at 2.59 Å and 6 Nb at 2.94 to 3.05 Å, where Sn had 2 Ni at 2.59 Å, 2 Ru at 2.68 Å and 6 Nb at 2.99 to 3.10 Å."], "on_the_method": {"known_error": "This sort of defect wasn't checked systematically, but donors' levels deeper than 0.1 eV were 0.3 eV from measured ones on average, and anion vacancies' 0.5 eV."}}, "run_times": {"this_property": ["Our DFT code, r²SCAN single point (12 atoms, 75 k-points): 10 s on 4 vCPUs (AMD EPYC).", "Our DFT code, HSE06 single point with band energies (12 atoms, 75 k-points, bands at 5 k-points): 2.4 min on 16 vCPUs (AMD EPYC).", "Our DFT code, r²SCAN single point with band energies (12 atoms, 75 k-points, bands at 4 k-points): 8 s on 4 vCPUs (AMD EPYC).", "Our DFT code, r²SCAN DFPT Γ-point phonons, permittivity and Born charges with their ground state (12 atoms, 200 k-points, further k-points of its own for the field's response): 2.6 min on 16 vCPUs (AMD EPYC).", "pydefect, finite-size charge corrections, 12 runs: 2 s each on 4 vCPUs (AMD EPYC), summing to 24 s.", "Its runs, timed or not, include those on the perfect crystal, and the semilocal search for the defect's structures."]}}